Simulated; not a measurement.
{"formula": "Sc5Zr", "space_group": "Amm2", "property": "plasma frequency and Fermi velocity", "method": {"name": "r²SCAN", "program": "The DFT code and BoltzTraP2 26.3.1", "known_error": "In our tests on 28 metals, its plasma frequencies missed the measured ones by 13% in the median and were mostly too high, most of all in the magnets Fe and FeSn, at 1.7 and 2.6 times the measured."}, "notes": ["BoltzTraP2 interpolated the bands from 312 irreducible k-points. The sums over the Fermi surface are at 300 K, without spin–orbit coupling. The plasma frequency is Drude's, unscreened. All electrons are taken to have one mean free path λ, which isn't calculated. Correlations that make electrons heavier are left out.", "These are the figures of the magnetic order that is given, and can change much with that order.", "The remaining notes are on the crystal's structure and ground state.", "r²SCAN can give a metal moments that are too large, or that the real one lacks, and can choose the wrong order."], "caution": "The crystal's structure or ground state is in some doubt; see the notes after the results.", "values": {"plasma_frequency_eV": 2.06, "rms_fermi_velocity_1e5_m_per_s": 1.9, "resistivity_times_mean_free_path_1e-16_ohm_m2": 23.1, "lowest_plasma_frequency_eV": 1.38, "highest_plasma_frequency_eV": 2.42, "resistivity_times_mean_free_path_along_best_axis_1e-16_ohm_m2": 16.7, "resistivity_times_mean_free_path_along_worst_axis_1e-16_ohm_m2": 47.7, "spin_polarisation_of_current_percent": 0}, "structure": {"cell": {"a": 5.229, "b": 3.288, "c": 17.123}, "sites": [["Sc", "2a", 0, 0, 0], ["Sc", "2a", 0, 0, 0.331], ["Sc", "2a", 0, 0, 0.6631], ["Sc", "2b", 0.5, 0, 0.2189], ["Sc", "2b", 0.5, 0, 0.8896], ["Zr", "2b", 0.5, 0, 0.5527]], "relaxed_in": "r²SCAN", "starting_structure": "a calculated one from the Alexandria database"}, "ground_state": {"method": "r²SCAN", "program": "dft", "energy_above_hull_meV_per_atom": 19, "magnetic_order": "ferrimagnetic", "kind_of_order_is_decided_in_this_method": false}, "notes_on_the_results": {"notes": ["The plasma frequency is 2.42 eV along b, 2.23 along a and 1.38 along c, with a root mean square of 2.06.", "The resistivity times λ is 16.7 × 10⁻¹⁶ Ω m² along b, 20.5 along a and 47.7 along c, with a harmonic mean of 23.1.", "The mean plasma frequency is 1.46 eV for the majority spin and 1.46 eV for the minority spin, which add in squares. In these sums the two spins have 0.57 and 0.53 states per eV and atom, with root-mean-square velocities of 1.87 and 1.94 × 10⁵ m/s. With one relaxation time, the current's spin polarisation is 0%.", "The remaining notes are on the crystal's structure and ground state.", "Another structure of this formula, one from Alexandria in space group Cm, lies 10 meV per atom below the crystal.", "The magnetic order is undecided, since the lowest states are too close to rank with confidence."]}, "run_times": {"this_property": ["r²SCAN single point with band energies, 5 runs (12 atoms, 432 k-points, spin-polarised): from 72 s (bands at 49 k-points) to 2.3 min (bands at 320 k-points) on 16 vCPUs, summing to 8.9 min.", "BoltzTraP2, band interpolation and Boltzmann transport, 3 runs (12 atoms, 24 bands): from 5 s (49 irreducible k-points) to 6 s (312 irreducible k-points) on 4 vCPUs (AMD EPYC), summing to 17 s.", "Together these used 2.4 vCPU-hours."]}}